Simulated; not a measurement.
{"formula": "SrPdTeO6", "space_group": "P312", "property": "dielectric response", "method": {"name": "r²SCAN perturbation theory, at 0 K", "program": "dft", "known_error": "In our tests against measurements, in r²SCAN, electronic permittivities under 5, in transition metals' compounds, were typically 10% off (4 crystals), and static ones under 20 were 4% off (85, mostly measured at room temperature)."}, "notes": ["The indices and the reflectance, at normal incidence, hold well below the gap and above the vibrations, and the polarisability is by Clausius and Mossotti's relation. A single permittivity is a mean over directions, and the single index and the reflectance follow from the mean electronic permittivity. The principal indices are listed lowest first, and the birefringence is their spread.", "Tensors have x along a and y in the plane of a and b, and a Born tensor is that of the atom at its site's listed position, with a row for each direction of the field.", "The listed frequencies are harmonic, at Γ and transverse, with each degenerate set given once. Stability away from Γ wasn't calculated.", "The static permittivity is for a cell that keeps its shape, so it leaves out any part from a piezoelectric strain.", "The values leave out spin–orbit coupling.", "The remaining notes are on the crystal's structure and ground state.", "In our tests on compounds of Rh, Ir, Pd, Pt or Au with oxygen or a halogen, the gap in r²SCAN was typically 30 to 50% narrower than HSE06's, which may itself be too wide."], "caution": "Some of these results are doubtful; see the notes after them.", "values": {"static_permittivity": 9.54, "electronic_permittivity": 4.46, "ionic_permittivity": 5.09, "refractive_index": 2.11, "principal_refractive_indices": [1.774, 2.262, 2.262], "birefringence": 0.488, "reflectance_below_the_gap": 0.128, "electronic_polarisability_Å3_per_formula_unit": 16.2, "static_permittivity_tensor": [[10.9, 0, 0], [0, 10.9, 0], [0, 0, 6.81]], "electronic_permittivity_tensor": [[5.12, 0, 0], [0, 5.12, 0], [0, 0, 3.15]], "born_charges_e": [{"site": "Sr", "mean": 2.85, "tensor": [[2.52, 0, 0], [0, 2.52, 0], [0, 0, 3.52]]}, {"site": "Pd", "mean": 2.59, "tensor": [[3.22, 0, 0], [0, 3.22, 0], [0, 0, 1.33]]}, {"site": "Te", "mean": 4.69, "tensor": [[5.96, 0, 0], [0, 5.96, 0], [0, 0, 2.15]]}, {"site": "O", "mean": -1.69, "tensor": [[-1.36, 0.62, 0.46], [0.02, -2.54, -0.23], [0.47, -0.13, -1.17]]}], "infrared_active_frequencies_cm-1": [127, 142, 201, 225, 255, 316, 329, 501, 557, 565, 585, 623, 672], "permittivity_that_each_adds": [1.37, 0.95, 0.0, 0.14, 0.07, 0.61, 0.0, 1.54, 0.0, 0.0, 0.13, 0.2, 0.06], "other_optical_frequencies_cm-1": [324, 587, 677], "highest_polar_longitudinal_frequency_cm-1": 690}, "structure": {"cell": {"a": 5.193, "c": 5.425}, "sites": [["Sr", "1a", 0, 0, 0], ["Pd", "1d", "1/3", "2/3", 0.5], ["Te", "1f", "2/3", "1/3", 0.5], ["O", "6l", 0.3756, 0.0094, 0.7004]], "relaxed_in": "r²SCAN", "starting_structure": "a calculated one, made by putting other elements into a structure from the Materials Project or the Crystallography Open Database and relaxing it with the learned potential PET-OMat"}, "ground_state": {"method": "r²SCAN", "program": "dft", "energy_above_hull_meV_per_atom": 0, "magnetic_order": "none"}, "notes_on_the_results": {"notes": ["The k-mesh may be coarse for the vibrations. It wasn't refined further, since a small error in their forces would change the static permittivity by under 4%.", "Of the 5.09 that the ions add to the mean permittivity, 1.54 comes from the vibration at 501 cm⁻¹ (kinetic energy 83% O and 16% Pd), 1.37 from that at 127 cm⁻¹ (78% Sr) and 0.95 from that at 142 cm⁻¹ (62% Sr, 27% O and 11% Pd). The polar vibrations' mean frequency, weighted by what each adds and taken over inverse squares, is 185 cm⁻¹.", "The lowest optical vibration's kinetic energy is 78% Sr, and the highest one's 100% O."]}, "run_times": {"this_property": ["r²SCAN DFPT Γ-point phonons, permittivity and Born charges with their ground state (9 atoms, 150 k-points, further k-points of its own for the field's response): 21 s on 16 vCPUs (AMD EPYC)."]}}